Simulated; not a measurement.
{"formula": "SmPO4", "space_group": "P6_422", "property": "dielectric response", "method": {"name": "r²SCAN perturbation theory, at 0 K", "program": "our DFT code", "known_error": "In our tests against measurements, in r²SCAN, electronic permittivities of main-group and closed-shell compounds were typically 4% too high (65 crystals), and static ones under 20 were 4% off (85, mostly measured at room temperature); in oxides with 4f in the core, three electronic ones were within 7% and four static ones under 30 were 1 to 22% off."}, "notes": ["The indices and the reflectance, at normal incidence, hold well below the gap and above the vibrations, and the polarisability is by Clausius and Mossotti's relation. A single permittivity is a mean over directions, and the single index and the reflectance follow from the mean electronic permittivity. The principal indices are listed lowest first, and the birefringence is their spread.", "Tensors have x along a and y in the plane of a and b, and a Born tensor is that of the atom at its site's listed position, with a row for each direction of the field.", "The listed frequencies are harmonic, at Γ and transverse, with each degenerate set given once. Stability away from Γ wasn't calculated.", "The static permittivity is for a cell that keeps its shape, so it leaves out any part from a piezoelectric strain.", "The remaining notes are on the crystal's structure and ground state.", "A real form can lie above another if it is made at high pressure or temperature. DFT can also misrank two forms, as r²SCAN puts rutile above anatase, and hcp Co above bcc.", "Sm is calculated as trivalent, with its 4f electrons held in the core, so their moment and levels are left out. Its PAW file is pslibrary's, regenerated with an added f projector that was set by agreement with VASP.", "Sm's empty 4f level may really lie below the conduction band, and narrow the gap.", "The gap in r²SCAN is usually too narrow, unless a real 4f level lies inside it."], "structure": {"cell": {"a": 7.033, "c": 6.299}, "sites": [["Sm", "3c", 0.5, 0, 0], ["P", "3d", 0.5, 0, 0.5], ["O", "12k", 0.1382, 0.4454, 0.6832]], "relaxed_in": "r²SCAN", "starting_structure": "a measured one from the Crystallography Open Database"}, "values": {"static_permittivity": 7.97, "electronic_permittivity": 2.78, "ionic_permittivity": 5.19, "refractive_index": 1.67, "principal_refractive_indices": [1.634, 1.634, 1.731], "birefringence": 0.097, "reflectance_below_the_gap": 0.063, "electronic_polarisability_Å3_per_formula_unit": 7.99, "static_permittivity_tensor": [[6.99, 0, 0], [0, 6.99, 0], [0, 0, 9.93]], "electronic_permittivity_tensor": [[2.67, 0, 0], [0, 2.67, 0], [0, 0, 3.0]], "born_charges_e": [{"site": "Sm", "mean": 3.96, "tensor": [[2.98, 0, 0], [0, 4.76, 0], [0, 0, 4.12]]}, {"site": "P", "mean": 3.49, "tensor": [[2.7, 0, 0], [0, 3.64, 0], [0, 0, 4.15]]}, {"site": "O", "mean": -1.86, "tensor": [[-2.59, 0.05, 0.39], [-0.06, -0.93, -0.03], [0.4, -0.08, -2.07]]}], "infrared_active_frequencies_cm-1": [123, 130, 164, 191, 200, 229, 258, 520, 583, 619, 1008, 1060, 1064], "permittivity_that_each_adds": [0.0, 0.01, 0.99, 0.06, 2.0, 0.31, 1.03, 0.13, 0.0, 0.13, 0.33, 0.02, 0.17], "other_optical_frequencies_cm-1": [28, 113, 114, 135, 202, 210, 239, 246, 278, 371, 421, 465, 504, 542, 567, 635, 985, 1002, 1009, 1062, 1115], "highest_polar_longitudinal_frequency_cm-1": 1163}, "measured": ["Measured on SmPO4 (P21/c): static permittivity 11.1 (ceramic, at microwave frequency)."], "ground_state": {"method": "r²SCAN", "program": "our DFT code", "energy_above_hull_meV_per_atom": 28, "magnetic_order_without_4f_moments": "none"}, "notes_on_the_results": {"notes": ["Of the 5.19 that the ions add to the mean permittivity, 2.00 comes from the vibration at 200 cm⁻¹ (kinetic energy 52% O, 37% Sm and 11% P), 1.03 from that at 258 cm⁻¹ (73% O, 14% Sm and 13% P) and 0.99 from that at 164 cm⁻¹ (52% O, 25% Sm and 22% P). The polar vibrations' mean frequency, weighted by what each adds and taken over inverse squares, is 216 cm⁻¹.", "The lowest optical vibration's kinetic energy is 40% Sm, 39% O and 21% P, and the highest one's 60% O and 40% P.", "The remaining notes are on the crystal's structure and ground state.", "The crystal's relaxation began in space group P3_121 with 18 atoms in the primitive cell, and ended within 0.03 Å of the higher symmetry of space group P6_422.", "The crystal lies 28 meV per atom above another structure of this formula, a measured one (COD 9001651) in space group P2_1/c."]}, "run_times": {"this_property": ["Our DFT code, r²SCAN DFPT Γ-point phonons, permittivity and Born charges with their ground state (18 atoms, 48 k-points): 4.2 min on 16 vCPUs (AMD EPYC)."]}}